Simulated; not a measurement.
{"property": "adsorption energy", "adsorbate": "Sn(NMe2)4", "adsorbate_name": "tetrakis(dimethylamido)tin", "adsorbate_formula": "C8H24N4Sn", "surface": "bare Al(111)", "series": ["Adsorption of the compounds M(NMe2)4 on bare Al(111), changing the central atom M", "Adsorption of Sn(NMe2)4 on the close-packed faces of bare metals, changing the metal"], "definition": "The energy of the slab with one adsorbate, less those of the relaxed clean slab and the free adsorbate, so that a negative one means binding. It has no zero-point, thermal or spin–orbit term.", "method": "Plane-wave PAW DFT, with a dipole correction and Gaussian smearing of 0.2 eV, extrapolated to none. r²SCAN+rVV10 relaxed the slabs at a cutoff of 570 eV with a shifted 2×2 mesh, and their energies are single points with a Γ-centred 3×3 mesh. rev-vdW-DF2 and vdW-DF2 each relaxed the lowest structure and its references again, with no search of its own (so a looser form may be lower in it) and with the slab scaled to its own lattice, at 510 eV (570 for vdW-DF2). The free adsorbate is in a box, at Γ with 0.01 eV of smearing, relaxed from a conformer that the learned potential OrbMol chose. The DFT code's cutoffs are the middle of a smooth edge, and its single points have its search for lower electronic states. The slab's runs have no spin.", "slab": "The slab was cut from the bulk crystal, with 4 atomic layers. The lowest 2 are held at the bulk's places. Its cell has 64 Al, and one adsorbate on one side, which is 0.91 per nm².", "search": "The learned potential PET-MAD with D3 and another learned potential proposed poses from 240 starts and 48 further moves. DFT took a few steps in 13 trials, and went on to relax 4. The search was for the whole molecule, and didn't look for its reactions, whose products may lie much lower. Starts were put in contact, so a barrier may lie between the gas and a structure here.", "known_errors": "Against 16 measured energies of NH₃ and small organic molecules on Cu, Ag, Au and Pt, r²SCAN+rVV10 failed our check. It missed them by 0.22 eV on average (31% of their mean), always binding too strongly, and changes between like cases by 0.22 eV (42%). The other methods' errors in the energies were 11% in rev-vdW-DF2, 34% in vdW-DF2 and 55% in RPBE (4 cases). None of those adsorbates had Sn. Against the RPA on its own structures, on Cu, Ru, Mo and TiN, r²SCAN+rVV10 bound molecules more strongly by 0.42 eV on average (44%, in 38 cases), and atoms and radicals by 0.45 eV (12%, in 17). rev-vdW-DF2 did so by 21% and 13%. In 70 random cases, two searches that were at least as thorough as this one differed by over 0.05 eV in five (by up to 1.2 eV, or about 50%), and in a sixth only one of them found a minimum with the molecule whole. So a lower structure is missed in a few per cent or more. In 25 cases, 1.3 to 2 times the area moved the energy by 0.02 eV on average (1%), and 0.19 at most. On ten metallic faces two more held layers moved CO's and O's energies by 0.06 eV on average (2%), and by 0.13 at most.", "doubts": ["Some of these results are doubtful; see the notes after them."], "adsorption_energy_eV": {"r²SCAN+rVV10": -2.83, "rev-vdW-DF2": null, "vdW-DF2": null}, "why_null": {"rev-vdW-DF2": "It didn't keep this form in that functional. It is split into C4H12N2Sn (with no bond to the surface) and 2 × C2H6N (bonded to the surface's Al). Within the adsorbate 2 Sn–N bonds opened.", "vdW-DF2": "It didn't keep this form in that functional. It is split into C4H12N2Sn (with no bond to the surface) and 2 × C2H6N (bonded to the surface's Al). Within the adsorbate 2 Sn–N bonds opened. Within the slab 22 Al–Al bonds opened."}, "lower_product_from_another_start": {"about": "So in r²SCAN+rVV10 the whole adsorbate is at best metastable. The barrier to this wasn't calculated and may be high, and other products may lie lower.", "binding": "It is split into C6H18N3Sn (bonded to the surface's Al) and C2H6N (bonded to the surface's Al). Within the adsorbate 1 Sn–N bond opened.", "energy_from_the_same_zero_eV": {"r²SCAN+rVV10": -3.31, "rev-vdW-DF2": -3.64, "vdW-DF2": null}, "why_null": {"vdW-DF2": "It didn't keep this form in that functional. It is split into C2H6NSn (bonded to the surface's Al) and 3 × C2H6N (bonded to the surface's Al). Within the adsorbate 3 Sn–N bonds opened. Within the slab 26 Al–Al bonds opened and 3 Al–Al bonds formed."}}, "in_r²SCAN+rVV10": {"geometry": {"about": "A bond here is a distance within 0.4 Å of the sum of two covalent radii, or 0.3 Å with H.", "binding": "2 of its N are each bonded to 1 Al of the surface; its Sn is bonded to 1 Al of the surface.", "bonds_to_the_surface": {"adsorbate N (which had bonds to 2 C and 1 Sn) to surface Al": {"ang": [1.94, 1.94], "bond_index_ICOBI": [0.6, 0.6]}, "adsorbate Sn (which had bonds to 4 N) to surface Al": {"ang": [2.99], "bond_index_ICOBI": [0.34]}}, "height_of_its_lowest_N_over_the_outermost_Al_ang": 2.42, "its_most_changed_bonds_free_and_adsorbed_ang": {"Sn–N": [[2.033, 2.533], [2.033, 2.525], [2.033, 2.067], [2.033, 2.066]], "C–N": [[1.45, 1.466], [1.451, 1.467], [1.451, 1.466], [1.451, 1.466]]}, "largest_move_in_the_slab_but_for_H_ang": {"Al": 0.52}, "shortest_distance_to_its_periodic_images_ang": 3.16}, "parts_of_the_energy_eV": {"straining_the_slab": 0.57, "straining_the_adsorbate": 2.73, "between_its_periodic_images_without_the_slab": -0.04, "joining_the_two_in_those_shapes": -6.09}, "rVV10's_term_within_the_whole_eV": -0.84, "bader_charges_e": {"warning": "Some basins in these runs were ill defined or lay off the nuclei, so these charges are less sure than usual.", "net_on_the_adsorbate's_atoms": -1.41, "at_its_closest_bonds_before_and_after": {"adsorbate N (which had bonds to 2 C and 1 Sn)": [-1.24, -1.4], "adsorbate Sn (which had bonds to 4 N)": [2.14, 1.26], "surface Al": [0.01, 0.89]}}, "dipole_of_the_free_adsorbate_debye": 0.0, "work_function_clean_and_covered_eV": [4.17, 3.69], "structure": {"about": "In Å, from the slab's nearest atom, with z along the outward normal.", "cell_ang": [[11.281, 0.0, 0.0], [-5.641, 9.77, 0.0], [0.0, 0.0, 31.0]], "adsorbate": ["Sn -0.02 -2.50 2.22", "C 1.07 0.68 2.62", "N -0.04 0.00 1.93", "C -1.29 0.47 2.54", "H 1.11 0.37 3.67", "H 0.95 1.77 2.57", "H 2.02 0.43 2.15", "H -2.14 -0.13 2.21", "H -1.50 1.52 2.29", "H -1.23 0.40 3.63", "C -1.09 -5.68 2.62", "N 0.03 -5.02 1.94", "C 1.27 -5.50 2.55", "H -2.04 -5.42 2.15", "H -1.13 -5.37 3.67", "H -0.99 -6.78 2.58", "H 1.47 -6.55 2.30", "H 2.13 -4.90 2.23", "H 1.20 -5.42 3.64", "C -1.48 -1.89 4.88", "N -1.54 -2.61 3.62", "C -2.89 -2.92 3.25", "H -1.71 -2.56 5.72", "H -0.50 -1.46 5.05", "H -2.22 -1.08 4.91", "H -3.36 -3.61 3.97", "H -2.94 -3.39 2.26", "H -3.53 -2.02 3.20", "C 2.87 -2.08 3.17", "N 1.53 -2.40 3.58", "C 1.52 -3.12 4.83", "H 2.88 -1.59 2.19", "H 3.52 -2.97 3.10", "H 3.35 -1.39 3.89", "H 0.54 -3.56 5.03", "H 1.76 -2.46 5.67", "H 2.26 -3.94 4.84"], "nearest_atoms_of_the_slab": ["Al 0.00 0.00 0.00", "Al 0.00 -5.01 0.00", "Al -2.81 -4.93 -0.58", "Al 2.81 -0.06 -0.58", "Al -2.82 -0.05 -0.60", "Al 2.81 -4.93 -0.59", "Al -1.42 -2.49 -0.43", "Al 1.42 -7.39 -0.60", "Al -1.40 2.40 -0.61", "Al 1.42 -2.50 -0.45", "Al 4.24 -2.50 -0.56", "Al -4.24 -2.48 -0.55", "Al -1.41 -7.39 -0.59", "Al 1.40 2.41 -0.59"]}}, "orbital_levels_from_the_vacuum_eV": {"about": "An empty level within 1.2 eV of the vacuum is left out.", "r²SCAN+rVV10": {"free_adsorbate": {"highest_filled": -4.72}}}, "notes_on_the_results": {"doubts": ["It counts as whole, but has 2 Sn–N bonds stretched by over 18%, and so has gone part of the way to a reaction."]}, "runs_below": "They are those on the slab with its adsorbate, and any that ran out of memory. The references' had like inputs, and are left out with their warnings. The first steps were stopped after six on purpose, which the DFT code can call a failure.", "run_times": ["run in the DFT code that needed more memory: 44 s on 8 vCPUs (AMD EPYC).", "relaxations with a learned potential, and not DFT (101 atoms): 36 s on one shared H100.", "search for poses with the learned potential PET-MAD-S 1.6.0 and D3 (101 atoms): 1,671 s on 16 vCPUs (AMD EPYC).", "r²SCAN+rVV10 first steps from several poses in the DFT code, 4 runs (101 atoms): 430 to 1,101 s each on 8 vCPUs (Intel Xeon).", "r²SCAN+rVV10 relaxation, 4 runs (101 atoms): 78 to 1,398 s each on 8 vCPUs (Intel Xeon).", "r²SCAN+rVV10 single point, 2 runs (101 atoms): 128 to 348 s each on 8 vCPUs (Intel Xeon).", "rev-vdW-DF2 relaxation, 2 runs (101 atoms): 233 to 368 s each on 8 vCPUs (AMD EPYC).", "rev-vdW-DF2 single point, 2 runs (101 atoms): 50 to 64 s each on 8 vCPUs (AMD EPYC).", "vdW-DF2 relaxation, 2 runs (101 atoms): 658 to 727 s each on 8 vCPUs (AMD EPYC).", "vdW-DF2 single point, 2 runs (101 atoms): 65 s each on 8 vCPUs (AMD EPYC)."]}